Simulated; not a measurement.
{"formula": "PtSe2", "space_group": "P-3m1", "property": "a calculation that gave no result", "of": "relaxed structure and ground state", "method": {"name": "AM05", "program": "VASP 6.6.1", "in_general": "The crystal is relaxed with density functional theory in VASP, a plane-wave PAW code, using AM05, a GGA functional, with spin. DFT starts from a learned potential's guess (PET-MAD or PET-OMat) where that lies near the starting structure, and from the starting structure too where the guess goes far. A few collinear magnetic orders are tried wherever a moment survives, and the relaxation keeps the starting symmetry unless such an order lowers it. All this is at 0 K, for perfectly ordered crystals, without zero-point energy, spin–orbit coupling, a Hubbard U or long-range dispersion forces. VASP gives the energies, forces and stresses, and our own optimiser moves the atoms and the cell, with the stress corrected for the finite cutoff."}, "notes": ["Its times may leave out other runs that it had begun."], "structure": {"relaxed_in": null, "starting_structure": "a measured one from the Crystallography Open Database", "before_relaxation": {"space_group": "P-3m1", "cell": {"a": 3.731, "c": 5.072}, "sites": [["Pt", "1a", 0, 0, 0], ["Se", "2d", "1/3", "2/3", 0.25]]}}, "notes_on_the_results": {"notes": ["The electrons did not reach self-consistency."]}, "run_times": {"this_calculation": ["VASP, AM05 single point (3 atoms, 100 k-points, spin-polarised, light settings): 14 s on 16 vCPUs (Intel Xeon).", "The learned potential PET-OMat, finite-difference Hessian to precondition DFT's relaxation, 2 runs (3 atoms): 9 to 10 s each on 4 vCPUs (AMD EPYC).", "VASP, AM05 relaxation (3 atoms, 144 k-points, 18 steps): 2.8 min on 16 vCPUs (Intel Xeon).", "VASP, AM05 relaxation, with its SCF unconverged, 2 runs (3 atoms, 144 k-points): 4.8 to 5.6 min each on 16 vCPUs (Intel Xeon).", "VASP, check of an input that wasn't run, unfinished: 2 s on 16 vCPUs (Intel Xeon).", "Together these used 3.6 vCPU-hours."]}}